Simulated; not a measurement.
{"formula": "ZnScVO4", "space_group": "C2/m", "property": "orbital make-up of the electronic states", "method": {"name": "r²SCAN+U (U = 1 eV on V), with Löwdin's projections of the states", "program": "our DFT code", "known_error": "In our tests on eleven compounds of Cr to Ni, VASP's U, which acts on other orbitals than our DFT code's, gave the d states 1 to 9 points more of the valence edge, in one made the lowest empty state another band's, and moved the d states' centre up by up to 0.4 eV and the anion's p down by up to 0.6 in the five where those were compared, while another choice of orbitals often changes a share by 10 to 60% of itself."}, "notes": ["Our DFT code projects the states on free atoms' orbitals, made orthogonal by Löwdin's method, and our own script averages over energy, so counts and shares are approximate.", "A shell's centre is the mean energy of the middle 80% of its filled states, over all its element's atoms, and its marks are the means around their 10% and 90% points. Its count includes its share of the bonds, so a formally empty shell has one too.", "What a shell has below the lowest energy that is counted, as in the 2s bands of N, O and F, is left out, so its count can be short.", "In our tests against measurement (in arXiv:1505.05245 and arXiv:2007.11150), r²SCAN put the d states of Zn and Cd 1.6 to 3.2 eV too high.", "Energies are from the valence-band top, and states are counted down to −12 eV, or −17 for Zn 3d. A shell may have gaps between its marks, so its centre is a mean and needn't be a level. Weight in a distant band can pull a mark far out, and the centre too.", "The U lowers the filled states of the shell that it acts on and raises the empty ones, so these figures depend on its size.", "The shares of the highest filled and the lowest empty state are means over any states that are degenerate with them. Those within 0.3 eV can differ, since a flatter band nearby can outweigh that state.", "The rest of the states lies in shells that aren't named, such as most elements' outer s, or in no orbital, as between the atoms. Most metals' empty p shells aren't projected on, so their neighbours' counts and shares take in part of that weight.", "The d shell of Sc is wide enough to take in part of the neighbours' states, so its weight in the filled states can be too high.", "The remaining notes are on the crystal's structure and ground state.", "In our tests on oxides, the gap in r²SCAN with a U missed measured ones by 0.5 eV on average, and was about as often too wide as too narrow.", "r²SCAN+U can choose the wrong magnetic order, or give one to a crystal that really has none.", "With a U, an order of the d orbitals can distort a crystal far more than it really does."], "caution": "The crystal's structure or ground state is in some doubt; see the notes after the results.", "structure": {"cell": {"a": 10.495, "b": 5.975, "c": 6.16, "beta": 125.52}, "sites": [["Zn", "4i", 0.3753, 0, 0.6229], ["Sc", "2a", 0, 0, 0], ["Sc", "2c", 0, 0, 0.5], ["V", "4e", 0.25, 0.25, 0], ["O", "4i", 0.2441, 0, 0.2268], ["O", "4i", 0.2455, 0, 0.7694], ["O", "8j", 0.0157, 0.2362, 0.7647]], "relaxed_in": "r²SCAN+U (U = 1 eV on V)", "starting_structure": "a calculated one from the Alexandria database"}, "values": {"filled_shells": {"Zn 3d": {"electrons_per_atom": 9.9, "centre_eV": -5.98, "lower_mark_eV": -6.7, "upper_mark_eV": -3.6}, "Sc 3d": {"electrons_per_atom": 1.2, "centre_eV": -4.52, "lower_mark_eV": -6.6, "upper_mark_eV": -2.9}, "V 3d": {"electrons_per_atom": 3.1, "centre_eV": -2.27, "lower_mark_eV": -5.7, "upper_mark_eV": -0.1}, "O 2p": {"electrons_per_atom": 5.1, "centre_eV": -4.16, "lower_mark_eV": -6.4, "upper_mark_eV": -2.6}}, "shares_within_0.3_eV_of_the_valence_band_top_percent": {"V 3d": 73, "O 2p": 22, "Sc 3d": 2, "Zn 3d": 1, "the rest": 2}, "shares_within_0.3_eV_of_the_conduction_band_bottom_percent": {"V 3d": 80, "O 2p": 10, "Sc 3d": 8, "the rest": 2}, "shares_of_the_highest_filled_state_percent": {"V 3d": 72, "O 2p": 24, "Sc 3d": 1, "Zn 3d": 1, "the rest": 2}, "shares_of_the_lowest_empty_state_percent": {"V 3d": 77, "Sc 3d": 14, "O 2p": 7, "the rest": 1}}, "ground_state": {"method": "r²SCAN+U", "program": "our DFT code", "energy_above_hull_meV_per_atom": 30, "magnetic_order": "antiferromagnetic"}, "notes_on_the_results": {"notes": ["The remaining notes are on the crystal's structure and ground state.", "The crystal's structure is within 0.1 Å of space group Imma.", "The crystal's relaxation began in space group Imma with 14 atoms in the primitive cell, and didn't keep that symmetry.", "The electrons with a U may settle in several states, and this is the lowest that a search found in this cell."]}, "run_times": {"this_property": ["Our DFT code, r²SCAN+U single point with density of states (28 atoms, 75 k-points, 726-point k-mesh for the density of states, spin-polarised): 2.0 min on 16 vCPUs (AMD EPYC)."]}}